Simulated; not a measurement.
{"film": "amorphous In–Zn oxide (In:Zn = 1:5)", "defect": "two added H, from a split H₂", "method": "Plane-wave PAW DFT in VASP 6.6.1, with the potentials In_d, Ga_d_GW, Zn, O and H, at 450 eV, in a periodic amorphous cell of about 72 metal atoms, made self-consistent at the one k-point (¼, ¼, ¼). Each run begins with a rough one in PBEsol, which in a charged cell gives a BRMIX warning, as it starts from neutral atoms. Every run is a single point at a structure that r²SCAN relaxed in our DFT code, in a cell that a learned potential had quenched. A defect's structure is a minimum from a search about one site. It needn't be the lowest there, nor its charge the stable one. The cell has one defect for about 100 O, and a uniform background cancels any charge. Its O are matched to the perfect film's by the least movement, which also names any vacant site, and a distance from the defect is from the nearest of that site and its H. r²SCAN and LAK are meta-GGAs, and HSE06 is a screened hybrid. A shift is a core electron's binding energy, as XPS sees it, less its element's mean in the perfect cell. An initial-state shift has no hole, and is that of the depth of r²SCAN's 1s level, for the metals too. A shift with the hole comes from the cost in total energy of taking an electron from one atom's O 1s, In 3d, Ga 2p or Zn 2p shell and out of the cell, while the valence electrons relax, without spin, and the atoms and the other core electrons are held. That cost less the 1s level's depth is set against its mean over eight O, or two atoms of that metal, drawn at random from the perfect cell, and the difference is added to the initial-state shift. A defect's cell is aligned with the perfect one on the levels of the half of the atoms that lie furthest from the defect. The atoms described are any hydroxyl's O, the nearest metal to any H on metal and, where electrons are trapped, the nearby metal or pair of metals whose spheres gain most s electrons in r²SCAN. Beside an H, those must also match the metals that hold the electrons in our DFT code. If that leaves no O or no metal, the most changed one is added, which is that within 4 Å whose 1s level the defect moves most, up or down. In, Ga and Zn count as bonded to O within 2.65, 2.35 and 2.5 Å, and to H within 2.45, 2.2 and 2.25, and H to O within 1.3.", "film's_making": "The film is modelled by 6 cubic, periodic and stoichiometric cells of 150 atoms, with no surface and no hydrogen of their own. A learned potential cooled each from a melt, at 30 K/ps from 1,900 to 700 K, at no pressure. Most compositions were cooled more slowly, but those like this one then tend to crystallise. 2 more of this film's cells were dropped for beginning to crystallise. r²SCAN relaxed the cells to zero pressure, though a cube keeps a shear stress of about 1 GPa, and aged them: it put a vacancy (neutral, and +2) or a proton at each O, or a hydride beside each metal atom, relaxed, undid that and relaxed again, and kept any form that was over 0.04 eV lower with no O–O or metal–metal bond. A wider search can still find lower ones. A sputtered or ALD film isn't made so, and its structure may differ.", "known_errors": "An initial-state shift can have the wrong sign beside a defect: in our first 450 or so defects, r²SCAN's hole added 0.4 to 1.0 eV at a hydroxyl, and took 0.3 to 1.0 eV from a metal with trapped electrons, 0.2 ± 0.1 from a hydride's metal and 0.1 ± 0.2 from an O beside a vacancy. Beside a charged defect that was alone, with no free carriers, the shifts would be roughly 0.2 eV higher for each positive charge and lower for each negative one, which can be 100% of them, and that isn't added. The few drawn atoms leave the zero of the shifts with a hole unsure by about 0.04 eV, or 8% of a shift of 0.5 eV. In five defects' cells, a cutoff of 600 eV or four k-points moved r²SCAN's shifts by at most 0.01 eV, or 2% of their mean size. Between gases, such shifts were within about 5% of those of PySCF with all electrons, though each metal had only two or three gases. No larger cell was tried, and no second code has repeated a film.", "lab_check": "Against hydroxyls' measured O 1s shifts in eight crystalline hydroxides and oxyhydroxides, r²SCAN's were 14% (0.16 eV) off on average, mostly too small, which passes our bar of 25%. LAK's and HSE06's were 12% off. In amorphous InGaZnO₄, ZnGa₂O₄ and ZnAl₂O₄, seven separations of O 1s from a metal's line, less the same in that metal's own oxide, were 92% (0.23 eV) off in r²SCAN, which misses that bar, though the sources themselves scatter by 0.1 to 0.3 eV. The shifts of metal–metal bonds in GaSe and InSe had the right sign and were 33% too small, but are too few for a test. No shift at a vacancy or a hydride was checked.", "series": "XPS shifts: split H₂ molecules in amorphous In–Zn oxide (In:Zn = 1:5)", "cell": {"name": "cell 1, site 123", "atoms_with_no_defect": "In12 Zn60 O78", "side_Å": 12.31, "film's_density_g/cm³": 5.92}, "charge": "0", "hydrogen_is": "one H on metal and a hydroxyl", "atoms_within_4_Å_of_the_defect_or_described_below,_by_their_numbers_in_this_cell,_xyz_in_Å": "H 150: 0.00 0.00 0.00; H 151: 0.10 0.41 1.44; O 137: -0.36 -0.40 -0.83; Zn 38: 0.18 -0.97 2.27; Zn 14: -1.98 -1.35 0.09; Zn 24: 1.13 -1.38 -1.76; In 2: -0.40 2.95 1.24; In 5: -1.29 1.22 -2.06; O 140: 0.74 2.57 3.04; O 145: -0.44 -0.33 4.08; O 115: -1.74 2.22 -0.31; Zn 26: -0.78 1.61 3.88; O 111: -0.89 -2.41 1.29; O 123: 2.92 1.03 1.77; O 133: -1.99 2.41 2.60; Zn 52: -2.90 1.46 1.23; Zn 63: 2.33 1.36 3.52; O 132: 0.68 1.81 -2.65; O 89: 1.54 -2.32 2.67; O 134: 1.45 -2.98 -0.65; O 109: -3.35 -0.31 0.94; O 121: -2.25 -0.49 -2.89; O 141: 1.31 3.70 0.25; O 101: 2.79 -0.66 -2.46; Zn 60: 2.48 -2.78 0.98; Zn 40: -1.61 -2.51 -2.44; O 108: 0.10 -2.05 -3.29; Zn 16: -0.07 -3.88 0.20", "about_this_form": ["The film doesn't go back once this defect is undone, so its changes include a lasting rearrangement."], "atoms": [{"line": "O 1s of atom 137", "is": "a hydroxyl's O", "neighbours_(and_how_many_O_each_metal_has)": "Zn at 2.01 Å (4 O), Zn at 2.09 Å (4 O), In at 2.24 Å (5 O); H at 0.988 Å", "from_the_defect_Å": 0.99, "in_the_perfect_film": "Zn at 1.92 Å (4 O), Zn at 1.95 Å (4 O), In at 2.11 Å (5 O)", "moved_from_there_Å": 0.07, "initial-state_shift_in_r²SCAN_eV": 0.89, "of_which_the_change_from_the_perfect_film_eV": 1.64, "shift_with_the_hole_eV": {"r²SCAN": 1.44, "LAK": 1.56, "HSE06": 1.49}}, {"line": "Zn 2p of atom 38", "is": "the nearest metal to an H on metal", "neighbours": "O at 1.95, 2.02 and 2.05 Å; H at 1.62 Å; nearest metal Zn at 3.09 Å", "from_the_defect_Å": 1.62, "in_the_perfect_film": "O at 1.99, 2.00, 2.03 and 2.09 Å; nearest metal Zn at 2.95 Å", "moved_from_there_Å": 0.25, "initial-state_shift_in_r²SCAN_eV": 0.4, "of_which_the_change_from_the_perfect_film_eV": 0.15, "shift_with_the_hole_eV": {"r²SCAN": 0.15, "LAK": 0.14, "HSE06": 0.12}}], "other_atoms_within_4_Å": {"columns": "the atom (and its neighbours), its distance from the defect in Å, its initial-state shift in r²SCAN, and the change in that from the perfect film, in eV", "rows": ["Zn 14 (4 O) 2.39 -0.07 0.45", "Zn 24 (4 O) 2.51 0.01 0.38", "In 2 (5 O) 2.59 -0.15 -0.28", "In 5 (5 O) 2.72 0.11 0.27", "O 140 (InZn3) 2.76 -0.28 -0.05", "O 145 (Zn4) 2.79 0.35 0.21", "O 115 (In2Zn2) 2.84 -0.13 -0.03", "Zn 26 (4 O) 2.85 -0.29 -0.43", "O 111 (Zn4) 2.88 -0.03 0.04", "O 123 (InZn2) 2.91 -0.84 -0.28", "O 133 (InZn3) 3.12 -0.52 -0.47", "Zn 52 (4 O) 3.19 -0.25 -0.12", "Zn 63 (4 O) 3.20 -0.52 -0.22", "O 132 (In2Zn2) 3.28 0.04 0.03", "O 89 (InZn3) 3.33 0.27 0.03", "O 134 (Zn4) 3.37 0.23 0.09", "O 109 (Zn4) 3.49 0.17 0.36", "O 121 (InZn3) 3.69 -0.11 0.15", "O 141 (In3) 3.70 0.21 -0.11", "O 101 (In2Zn2) 3.78 0.33 0.08", "Zn 60 (4 O) 3.85 0.18 0.03", "Zn 40 (4 O) 3.85 0.42 0.19", "O 108 (Zn4) 3.88 0.05 0.23", "Zn 16 (4 O) 3.89 -0.01 -0.05"]}, "initial-state_shifts_in_r²SCAN_of_the_cell's_77_O_other_than_a_hydroxyl's": {"mean_change_from_the_perfect_film_of_the_14_within_4_Å_eV": 0.02, "greatest_eV": {"here": 0.99, "at_the_same_sites_in_the_perfect_film": 1.0}, "number_over_+0.8_eV": {"here": 1, "at_the_same_sites_in_the_perfect_film": 1}}, "mean_seconds_for_one_hole_on_16_vCPUs,_with_the_last_two_starting_from_r²SCAN's_orbitals": {"the start in PBEsol": 151, "r²SCAN": 212, "LAK": 352, "HSE06": 1660}, "run_times": ["r²SCAN ground state, with core levels and field gradients, in VASP, 2 runs (150 to 152 atoms): 406 to 479 s each on 16 vCPUs (AMD EPYC).", "single points with a core hole in r²SCAN, then LAK, then HSE06, in VASP, 2 runs (152 atoms): 2,170 to 2,586 s each on 16 vCPUs (Intel Xeon).", "LAK ground state, with core levels and field gradients, in VASP (152 atoms): 658 s on 16 vCPUs (AMD EPYC).", "HSE06 ground state, with core levels and field gradients, in VASP (152 atoms): 2,548 s on 16 vCPUs (AMD EPYC)."]}